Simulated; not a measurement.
{"formula": "Mg5Au2In2", "space_group": "Cmce", "property": "electric field gradients and quadrupole couplings", "method": {"name": "r²SCAN", "program": "dft", "known_error": "These runs use's own PAW data, which differ from the ground state's."}, "notes": ["The gradients are for atoms at rest. Vzz is the tensor's principal value of largest size. A coupling is the size of eQVzz/h, for the isotope's tabulated quadrupole moment Q (Stone, IAEA, INDC(NDS)-0833, 2021). A site's number counts its element's sites in the structure's order.", "Spin–orbit coupling is left out, which can move the gradients at and beside Au and In. In our tests it moved some heavy elements' by next to nothing, and Bi's in Bi₂Se₃ by over half."], "caution": "Some of these results are doubtful; see the notes after them.", "values": {"sites": {"Mg1": {"Vzz_1e21_V_per_m2": 1.1, "asymmetry": 0.14, "isotope": "25Mg", "quadrupole_coupling_size_MHz": 5.29, "highest_NQR_line_MHz": 1.58}, "Mg2": {"Vzz_1e21_V_per_m2": -0.79, "asymmetry": 0.16, "isotope": "25Mg", "quadrupole_coupling_size_MHz": 3.81, "highest_NQR_line_MHz": 1.14}, "Au": {"Vzz_1e21_V_per_m2": -15.5, "asymmetry": 0.22, "Vzz_axis": "towards a neighbouring Au", "isotope": "197Au", "quadrupole_coupling_size_MHz": 206, "highest_NQR_line_MHz": 104}, "In": {"Vzz_1e21_V_per_m2": 6.79, "asymmetry": 0.48, "isotope": "115In", "quadrupole_coupling_size_MHz": 127, "highest_NQR_line_MHz": 20.7}}}, "structure": {"cell": {"a": 14.611, "b": 7.339, "c": 7.377}, "sites": [["Mg", "4a", 0, 0, 0], ["Mg", "16g", 0.118, 0.1613, 0.3361], ["Au", "8f", 0, 0.1384, 0.6382], ["In", "8d", 0.2152, 0, 0]], "relaxed_in": "r²SCAN", "starting_structure": "a calculated one from the Alexandria database"}, "ground_state": {"method": "r²SCAN", "program": "dft", "energy_above_hull_meV_per_atom": 74, "magnetic_order": "none"}, "notes_on_the_results": {"notes": ["At Au, a coarser mesh of k-points changes the gradient by 5%.", "By Löwdin's projections in the DFT code, Au's d orbitals hold 9.84 electrons, and dxy + dx²−y² − (dxz + dyz)/2 − dz² is +0.01, with z along the axis of Vzz. These counts move charge from anions to cations, so they compare only between sites with like neighbours, and to about 0.03 electron. A positive imbalance makes Vzz more positive, but uneven p orbitals, which aren't counted, often outweigh it.", "The gradient at Au is less sure than the known error says. Those of linear gold(I) were 11 to 38% too small, and those of square-planar gold(III) up to 1.9 mm/s off, most of all where the measured one is near zero.", "At Mg1, Mg2 and In, a coarser mesh of k-points may change the gradient by up to a quarter, or by 0.04 × 10²¹ V/m² where it is small."]}, "run_times": {"this_property": ["r²SCAN single point with electric field gradients (18 atoms, 560 k-points): 73 s on 4 vCPUs (Intel Xeon).", "r²SCAN single point with electric field gradients on a coarser k-mesh as a check (18 atoms, 300 k-points): 1.8 min on 4 vCPUs (Intel Xeon).", "r²SCAN single point (18 atoms, 256 k-points): 2.1 min on 16 vCPUs (Intel Xeon).", "Together these used 45 vCPU-minutes."]}}